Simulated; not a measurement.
{"formula": "K2SeF6", "space_group": "P-3m1", "property": "spin–orbit splittings at the band edges", "method": {"name": "r²SCAN with spin–orbit coupling", "program": "dft", "known_error": "In our tests on 11 semiconductors with no atom heavier than tellurium, r²SCAN's split-off energies were typically 5% under the measured ones (in Carrier and Wei, arXiv:cond-mat/0403409), while its gaps are usually too narrow, and its spin splittings have had only one test against measurement (Sakano et al., arXiv:1205.3005)."}, "notes": ["The bands, and so the gap, were made self-consistent with spin–orbit coupling, with no atom moved.", "The crystal has an inversion, which with time reversal keeps every level twofold, so no band's spins are split.", "The remaining notes are on the crystal's structure and ground state.", "The gap of a halide in r²SCAN is typically 25 to 35% too narrow, by our tests."], "values": {"r²SCAN_gap_without_the_coupling_eV": 4.28, "r²SCAN_gap_with_the_coupling_eV": 4.24, "valence_top_at": "H", "conduction_bottom_at": "A", "valence_spin_splitting_meV": 0, "valence_spin_splitting_coefficient_α_eV_Å": 0, "conduction_spin_splitting_meV": 0, "conduction_spin_splitting_coefficient_α_eV_Å": 0}, "structure": {"cell": {"a": 5.793, "c": 4.619}, "sites": [["K", "2d", "1/3", "2/3", 0.2899], ["Se", "1a", 0, 0, 0], ["F", "6i", 0.1628, 0.8372, 0.7709]], "relaxed_in": "r²SCAN", "starting_structure": "a calculated one, made by putting other elements into a structure from the Materials Project or the Crystallography Open Database and relaxing it with the learned potential PET-OMat"}, "ground_state": {"method": "r²SCAN", "program": "dft", "energy_above_hull_meV_per_atom": 13, "magnetic_order": "none"}, "notes_on_the_results": {"notes": ["Without the coupling, neither edge is a threefold level that lies clear of the other bands, so no split-off energy is given."]}, "run_times": {"this_property": ["r²SCAN+SOC single point with band energies (9 atoms, 80 k-points, with a search for the band edges over many further k-points): 5 s on 16 vCPUs (Intel Xeon)."]}}